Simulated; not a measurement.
{"formula": "Zr4FeRh3", "space_group": "P4/mmm", "property": "magnetic ground state among collinear orders", "method": {"name": "r²SCAN", "program": "dft", "known_error": "On metals of V to Ni other than oxides and halides in our tests, it told rightly whether a magnet has a net moment or is an antiferromagnet in 82 of 96, made strong magnets' net moments 14% too large on average, and gave moments to 13 of 22 that have no magnetic order. Its competing phases and elements may have used any of our builds. Put on one zero, their energies agreed within 0.13 meV per atom in nine of ten, but about one magnetic run in fifty ended in another state."}, "notes": ["The moments are spins alone, and a site's is that within a sphere whose radius is about 0.4 of its atom's shortest bond.", "A label such as Zr1 counts that element's sites, in the structure's order.", "r²SCAN puts the magnetic metals Cr, Fe and Co too low in energy beside many of their compounds, so one that has been made can seem unstable, most of all where that element is among its competing phases.", "Plain r²SCAN's moments in the antiferromagnetic metals that we tested were about right where the measured ones are large, but 1 to 2 μB too high where those are about 2 μB or less. Plain r²SCAN also gives moments, small or large, to many metals that have no magnetic order."], "caution": "Some of these results are doubtful; see the notes after them.", "values": {"magnetic_order": "antiferromagnetic", "kind_of_order_is_decided_in_this_method": true, "net_moment_μB_per_formula_unit": 0.0, "site_moments_μB": {"Zr1": [0.28, -0.28], "Fe": [2.01, -2.01], "Rh2": [0.09, -0.09]}, "list_of_orders": [{"order": "the ground state's order (spins opposed in none of the Fe–Fe pairs at 3.28 Å and all at 12.97 Å)", "energy_meV_per_magnetic_atom": -5.8}, {"order": "parallel spins", "energy_meV_per_magnetic_atom": 0}, {"order": "spins opposed in none of the Fe–Fe pairs at 3.28 Å and half at 12.97 Å", "energy_meV_per_magnetic_atom": 3.4}, {"order": "spins opposed in 1/4 of the Fe–Fe pairs at 3.28 Å and none at 12.97 Å", "energy_meV_per_magnetic_atom": 59}, {"order": "spins opposed in all of the Fe–Fe pairs at 3.28 Å and all at 12.97 Å", "energy_meV_per_magnetic_atom": 173}]}, "structure": {"cell": {"a": 3.267, "c": 13.052}, "sites": [["Zr", "2g", 0, 0, 0.12], ["Zr", "2g", 0, 0, 0.3737], ["Fe", "1c", 0.5, 0.5, 0], ["Rh", "1d", 0.5, 0.5, 0.5], ["Rh", "2h", 0.5, 0.5, 0.2525]], "relaxed_in": "r²SCAN", "starting_structure": "a calculated one from the Alexandria database"}, "ground_state": {"method": "r²SCAN", "program": "dft", "energy_above_hull_meV_per_atom": 59}, "notes_on_the_results": {"notes": ["By their coarse meshes of k-points, the list's energies can be several meV off.", "Spins are parallel out to 11.78 Å, and opposed in all of the Fe–Fe pairs at 13.05 Å and in none at 13.07 Å. The spins form alternating (001) layers, 13.1 Å apart.", "This is the lowest state found from 14 collinear starts. The list's distances and energies, per Fe, are from rougher runs with fewer k-points, on the structure relaxed from parallel spins. With the two compared states relaxed and with the full k-points, this state lies 8.8 meV per Fe below parallel spins. The list leaves out further states, from +86 up."]}}